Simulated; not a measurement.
{"formula": "SrLa2MgIr", "space_group": "P4/mmm", "property": "optical response and colour of a metal", "method": {"name": "r²SCAN", "program": "dft", "known_error": "In our tests on 21 metals, its reflectance near 633 nm missed the measured one by 4 percentage points in the median, but by 19 to 28 in copper, TiN and AuAl₂, and in an earlier test by 38 in VN."}, "notes": ["The spectrum is that of independent particles, without local fields or spin–orbit coupling. The free electrons' damping isn't calculated, but taken as 0.1 eV. The transitions between bands are smeared by 0.1 eV, and their lifetimes, which would smooth peaks and dips, are left out.", "A reflectance is a flat surface's at normal incidence, and the colour is that of its mirror reflection in daylight. They and ε are means over polarisations. The film is free-standing and has that mean ε, and the sunlight is AM1.5G. The sphere is far smaller than the wavelength, and a value for a range is a mean over photon energy. The dip is the lowest clear local minimum from 390 to 750 nm, and its place is only rough.", "r²SCAN misplaces the f levels of La, so the transitions from or to them are unreliable.", "The lowest plasmon is taken as the first energy at which ε₁ rises through zero with an ε₂ under 2, or under 5 if that zero is sharp. The strongest peak of energy loss can lie far higher. Over 8 eV ε₁ often grazes zero, so the plasmon can be many eV wide, and another zero could have counted. Its energy hasn't been tested against measurement."], "structure": {"cell": {"a": 5.606, "c": 5.429}, "sites": [["Sr", "1a", 0, 0, 0], ["La", "2e", 0, 0.5, 0.5], ["Mg", "1c", 0.5, 0.5, 0], ["Ir", "1d", 0.5, 0.5, 0.5]], "relaxed_in": "r²SCAN", "starting_structure": "a calculated one from the Alexandria database"}, "values": {"unscreened_plasma_energy_of_free_electrons_eV": 3.13, "least_unscreened_plasma_energy_over_polarisations_eV": 2.67, "polarisation_of_plasmon_and_onset": "across c", "lowest_plasmon_eV": 10.86, "interband_onset_eV": null, "reflectance_percent": {"450 nm": 47, "550 nm": 56, "633 nm": 52, "650 nm": 52}, "permittivity_at_633_nm": {"ε1": 0.18, "ε2": 15}, "dip_in_reflectance": {"wavelength_nm": 650, "reflectance_percent": 52}, "interband_ε2": {"0.5 eV": 46, "0.75 eV": 35, "1 eV": 26, "1.25 eV": 25, "1.5 eV": 18, "2 eV": 15, "3 eV": 8.3, "5 eV": 5.3}, "colour_CIELAB": {"L*": 79, "a*": -6, "b*": 7, "C*": 9}, "sunlight_absorbed_by_an_opaque_piece_percent": 44, "daylight_through_a_10_nm_film_percent": 29, "width_of_hyperbolic_range_eV": 0.0, "absorption_of_a_small_sphere_in_water_um2_per_um3": {"400 to 700 nm": 26, "700 to 1350 nm": 6.3}, "mean_interband_ε2_from_800_to_2500_nm": 29}, "ground_state": {"method": "r²SCAN", "program": "dft", "energy_above_hull_meV_per_atom": 90, "magnetic_order": "none"}, "notes_on_the_results": {"notes": ["The free electrons' plasma energy is 3.13 eV (3.3 across c and 2.7 along c). The plasmon is given for light polarised across c, where the crystal conducts best. That polarisation's ε₁ first rises through zero at 0.93 eV, but with an ε₂ of 22 that is too damped to count as a plasmon. The lowest zero that is sharp, or has little loss, is the plasmon at 10.86 eV.", "For light polarised across c, the ε₂ of the transitions between bands is already over 1 at 0.3 eV, the lowest energy that is looked at, so no onset is given. A clear window, in which it stays under 1 just above the plasmon, is looked for only where the plasmon lies under 5 eV.", "At 633 nm, by axis, ε is 3.3 + 18i across c and −6.1 + 9.2i along c. Depending on the polarisation, it reflects 49% across c and 59% along c, a contrast of 10 points.", "The absorption of a small sphere of it in water has no strong, clear peak between 0.5 and 5 eV, but rises to 83 μm² per μm³ by 5 eV. The sphere's plasmon needs ε₁ near −3.5 and a small ε₂.", "From 1.55 eV to 2.23 eV, ε₁ is negative for one polarisation and positive for another, and that is the widest of several such stretches. But to count as hyperbolic it has to be larger in size than ε₂ in both, and no such range is 0.05 eV wide. Within that stretch it comes nearest at 1.92 eV, where ε is 3.4 + 18i across c and −6.3 + 8.9i along c."]}, "run_times": {"this_property": ["r²SCAN single point with independent-particle optics (5 atoms, 360 k-points, 180-point k-mesh for the optics, 111 bands, k·p interpolation between the k-points): 85 s on 4 vCPUs (Intel Xeon)."]}}